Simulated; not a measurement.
{"formula": "BaInGa", "space_group": "C2/m", "property": "relaxed structure and formation energy", "method": {"name": "r²SCAN", "program": "dft", "known_error": "On alloys and other crystals with few anions or none in our tests, it missed measured formation enthalpies by 0.05 eV per atom and volumes by 1.5% on average. Its competing phases and elements may have used any of our builds. Put on one zero, their energies agreed within 0.13 meV per atom in nine of ten, but about one magnetic run in fifty ended in another state."}, "notes": ["A learned potential took the relaxation's first steps, and DFT finished it. No distortion of lower symmetry was looked for, except any that an order of spins or orbitals brings, so the crystal may be unstable against one.", "The hull is built from a list of measured and predicted phases of these elements, in the same method. Most of those were relaxed by a learned potential and then loosely by DFT, which in a few left the potential's cell as it was.", "The states at the Fermi level are averaged over about 0.1 eV.", "The formation energy is relative to bcc Ba, tetragonal In and α-Ga.", "Our list of phases has no other structure of this formula, so none was compared.", "The relaxed crystal is itself among the listed phases, one from the Materials Project."], "values": {"formation_energy_eV_per_atom": -0.582, "energy_above_hull_meV_per_atom": 34, "cohesive_energy_eV_per_atom": 3.01, "band_gap_eV": 0.0, "states_at_fermi_level_per_eV_per_atom": 0.16, "unenhanced_sommerfeld_coefficient_mJ_per_K2_per_mol_of_atoms": 0.38, "density_g_per_cm3": 6.1, "volume_Å3_per_atom": 29.23, "magnetic_order": "none", "dimensions_of_bonding": 3, "is_polar": false, "nearest_neighbours_Å": {"Ga–Ga": 2.71, "In–Ga": 2.95, "Ba–Ga": 3.42}, "neighbours": {"Ba": "6 Ga at 3.42 to 3.76 Å, 6 In at 3.44 to 3.87 Å and 4 Ba (2 at 4.09, 1 at 4.29 and 1 at 4.30 Å)", "In": "3 Ga (2 at 2.95 and 1 at 2.98 Å), 1 In at 3.07 Å and 6 Ba at 3.44 to 3.87 Å", "Ga": "1 Ga at 2.71 Å, 3 In (2 at 2.95 and 1 at 2.98 Å) and 6 Ba at 3.42 to 3.76 Å"}, "lowest_mixture_of_other_formulas": [{"formula": "BaGa2", "space_group": "P6/mmm", "share_of_atoms": 0.5, "formation_energy_eV_per_atom": -0.577, "structure_is_from": "the Materials Project"}, {"formula": "BaIn2", "space_group": "Imma", "share_of_atoms": 0.5, "formation_energy_eV_per_atom": -0.655, "structure_is_from": "the Materials Project"}], "energy_above_that_mixture_meV_per_atom": 34}, "structure": {"cell": {"a": 11.696, "b": 5.072, "c": 8.232, "beta": 134.1}, "sites": [["Ba", "4i", 0.2497, 0, 0.3045], ["In", "4i", 0.0785, 0, 0.7462], ["Ga", "4i", 0.4325, 0, 0.0827]], "relaxed_in": "r²SCAN", "before_relaxation": {"source": "a calculated one from the Materials Project", "space_group": "C2/m", "cell": {"a": 11.834, "b": 5.13, "c": 8.378, "beta": 134.55}, "sites": [["Ba", "4i", 0.2488, 0, 0.3008], ["In", "4i", 0.0745, 0, 0.7416], ["Ga", "4i", 0.4327, 0, 0.0858]]}}, "notes_on_the_results": {"notes": ["No moments survive from a start with parallel spins.", "Its electrons could fill whole bands, but these overlap the next by at least 0.94 eV."]}, "run_times": {"relaxation_and_ground_state": ["r²SCAN single point, 4 runs (6 atoms): from 5 s (48 k-points, spin-polarised) to 33 s (500 k-points) on 4 vCPUs, summing to 71 s.", "r²SCAN relaxation (6 atoms, 256 k-points, 5 steps): 18 s on 4 vCPUs (AMD EPYC 9R45).", "r²SCAN single point with band energies (6 atoms, 256 k-points, bands at 362 k-points): 26 s on 4 vCPUs (Intel Xeon 6975P-C).", "Together these used 7.7 vCPU-minutes."]}}